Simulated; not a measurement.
{"material": "F-43m NiMnSb(100) on Cmcm ZrSi₂(010)", "family": "joints between two conductors", "design": {"substrate": "ZrSi2", "film": "NiMnSb", "fit": 1}, "method": "One abrupt interface between two stoichiometric slabs in vacuum, at 0 K, with the film strained to the substrate. Indices are on the axes of each space group's standard setting. Each crystal was relaxed beforehand in r²SCAN+rVV10 in VASP. The learned potential PET-MAD ranked its faces and endings, and with D3 chose the arrangement, and but for magnetic metals and some other magnets set the film's thinning and inner displacements and each slab's far face, which DFT holds as they are. r²SCAN+rVV10 in our DFT code (PAW, 480 eV, dipole correction) relaxed up to 6 Å on each side of the interface, and the same atoms of each slab alone, for up to three pairs of endings. The values are those of the pair with the highest work of separation less the cost of its two cuts, which is the potential's less what the bare slabs gain in DFT.", "check_against_measurements": {"summary": "The works were compared with published values for 30 pairs. The 6 pairs of solid elements, whose values rest on estimated surface energies, were 0.27 J/m² off (root mean square), but the 24 of a metal on a carbide, nitride or boride, mostly measured as liquid drops and then raised by 28% (the median by which the solid metals' calculated surface energies exceed their liquids' measured surface tensions), were 1.3 J/m² too high on average, and their differences hardly beat predicting none (1.15 against 1.26 J/m²). The work functions of 41 faces, nearly all of elements, were 0.31 eV off, and 0.11 eV too low on average. Works between other compounds, and the distance, are unchecked. About a fifth of the library was added after this comparison: most of its magnets, ordered alloys and semimetals, every crystal of over 24 atoms, and those with Pr, Nd or a noble gas.", "properties": {"work of separation": {"bar": "missed, with an error in a change of 1.18 J/m², against a bar of 0.45 and 1.44 for predicting no change", "least_change_taken_as_resolved": "1.45 J/m²"}, "contact potential": {"bar": "missed, with an error in a change of 0.41 eV, against a bar of 0.30 and 0.82 for predicting no change", "least_change_taken_as_resolved": "0.45 eV"}}}, "warnings": ["r²SCAN often makes a magnetic metal's moments too large, as it may NiMnSb's.", "Nothing tests how far the two crystals would react in time, or whether this interface could be grown. Other faces, endings or oxygen contents can give very different values."], "caution": "Some of these results are doubtful; see the notes after them.", "substrate": {"formula": "ZrSi2", "space_group": "Cmcm", "lattice_lengths_A": [3.682, 14.811, 3.664], "face": "(010)", "cells_in_the_ending": 1, "outer_planes_before_relaxing": "Si₂, Zr at 2.1 Å, Si at 2.9 Å", "on_the_relaxed_bare_face": "each element's outermost atom lies at a depth of 0.0 Å for Si and 2.2 Å for Zr", "bare_work_function_eV": 5.43}, "film": {"formula": "NiMnSb", "space_group": "F-43m", "lattice_lengths_A": [5.867, 5.867, 5.867], "face": "(100)", "cells_in_the_ending": 1, "outer_planes_before_relaxing": "Ni, MnSb at 1.5 Å, Ni at 2.9 Å", "on_the_relaxed_bare_face": "each element's outermost atom lies at a depth of 0.0 Å for Ni, 1.3 Å for Sb and 1.4 Å for Mn", "note": "The lattice lengths are the unstrained crystal's, and the bare levels the strained film's.", "bare_work_function_eV": 3.85}, "fit": "4 cells of NiMnSb(100) on 5 of ZrSi₂(010), with [01-1] along [10-2], in 67.4 Å² and 108 atoms; the film is strained by −0.8% and −1.3% in the plane and +1.1% along its normal", "values": {"work_of_separation_J_per_m2": 3.89, "shortest_distance_across_A": 2.19, "contact_potential_eV": -1.58}, "standard_errors": {"work_of_separation_J_per_m2": 0.4, "contact_potential_eV": 0.58, "shortest_distance_across_A": 0.01}, "definitions": {"work_of_separation_J_per_m2": "The energy to part the interface into two relaxed slabs, with the film still strained.", "shortest_distance_across_A": "The shortest distance between an atom of the substrate and one of the film.", "contact_potential_eV": "The film's work function less the substrate's, on the bare faces that join.", "standard_errors": "Rough allowances for tied endings, a field in a slab, charge in r²SCAN's bands or a semimetal's gap on the k-mesh. They aren't statistical, and leave out the method's own error."}, "search": ["the learned potential PET-MAD, with D3's dispersion, relaxed 48 placings of 6 pairs of endings, and has a work of separation of 3.68 J/m² for this one", "ZrSi₂ ends, before relaxing and in one cell of its face, in Si₂, Zr at 2.1 Å, Si at 2.9 Å", "NiMnSb ends, before relaxing and in one cell of its face, in Ni, MnSb at 1.5 Å, Ni at 2.9 Å", "the potential has no spin, and was given Ti in place of Mn", "in the search, magnetic NiMnSb kept its bulk's structure throughout"], "other_endings": ["in the same DFT with ZrSi₂ ending in Zr, Si at 0.8 Å, Si at 2.3 Å, which ranks 0.43 J/m² behind: contact potential +0.46 eV and work of separation 3.48 J/m², with a bare work function of 3.39 eV for ZrSi₂ and Ni–Si nearest across (its joined cell's furthest atom, of Ni, moved 0.73 Å)", "in the same DFT with ZrSi₂ ending in Si, Zr at 0.8 Å, Si₂ at 2.9 Å, which ranks 0.68 J/m² behind: contact potential −0.42 eV and work of separation 3.08 J/m², with a bare work function of 4.27 eV for ZrSi₂ and Ni–Si nearest across (its joined cell's furthest atom, of Si, moved 0.84 Å)", "another pair of endings ties with the first, in this ranking or in the potential's alone, so its values could have come first"], "bonding": "shortest distance across 2.19 Å (Ni–Si, the film's atom first); contacts within 1.17 times their covalent radii and 0.7 Å of both atoms' shortest: Ni–Si 22.2 per nm² at 2.19–2.48 Å, Mn–Si 4.4 per nm² at 2.70–2.88 Å", "magnetism": ["bulk NiMnSb is ferromagnetic, with 3.9 µB on Mn and 4.0 µB for each formula unit, which came lowest from 9 collinear starts in VASP's r²SCAN before it was relaxed, by 77 meV for each magnetic atom; longer and non-collinear orders weren't tried, and the real crystal's may differ", "in our DFT code's spheres, which differ from VASP's, its magnetic atoms nearest the interface have 4.0 to 4.2 µB on Mn, against 3.9 µB on Mn at the bare face; inside the slab they have 3.8 µB on Mn", "with spins started as in the bulk, the joined cell has 62.8 µB, and its parts 67.8"], "moments_of_the_structures_atoms_bohr_magnetons": [-0.18, -0.01, 0.0, -0.02, -0.0, 0.0, -0.0, -0.0, -0.0, -0.0, -0.01, 0.0, -0.18, -0.01, 0.0, -0.02, -0.0, 0.0, -0.01, 0.0, -0.0, -0.0, 0.0, 0.0, -0.18, -0.01, 0.0, -0.02, -0.0, 0.0, -0.0, 0.0, -0.0, -0.02, -0.01, -0.01, -0.18, -0.01, 0.0, -0.02, -0.0, 0.0, -0.01, 0.0, -0.0, 0.02, -0.02, -0.01, -0.18, -0.01, 0.0, -0.02, -0.0, 0.0, -0.0, -0.0, -0.0, -0.0, -0.0, -0.01, 4.08, -0.09, 0.14, 3.84, -0.06, 0.25, 3.78, -0.05, 0.12, 3.95, -0.07, 0.07, 4.07, -0.09, 0.14, 3.84, -0.06, 0.24, 3.79, -0.06, 0.12, 4.16, -0.05, -0.0, 4.07, -0.09, 0.14, 3.84, -0.06, 0.22, 3.82, -0.06, 0.11, 4.03, -0.05, -0.01, 4.07, -0.09, 0.15, 3.85, -0.06, 0.27, 3.81, -0.05, 0.13, 3.99, -0.07, 0.09], "structure": {"cell_A": [[-7.327, 3.682, 0.0], [-3.664, -7.364, 0.0], [0.0, 0.0, 38.4]], "symbols": "Zr Si Si Zr Si Si Zr Si Si Zr Si Si Zr Si Si Zr Si Si Zr Si Si Zr Si Si Zr Si Si Zr Si Si Zr Si Si Zr Si Si Zr Si Si Zr Si Si Zr Si Si Zr Si Si Zr Si Si Zr Si Si Zr Si Si Zr Si Si Mn Sb Ni Mn Sb Ni Mn Sb Ni Mn Sb Ni Mn Sb Ni Mn Sb Ni Mn Sb Ni Mn Sb Ni Mn Sb Ni Mn Sb Ni Mn Sb Ni Mn Sb Ni Mn Sb Ni Mn Sb Ni Mn Sb Ni Mn Sb Ni", "substrate_atoms": 60, "positions_from_the_learned_potential_A": [[-4.58, -3.68, 6.96], [-6.41, -1.84, 7.29], [-4.58, -1.84, 8.98], [-6.41, -3.68, 9.89], [-6.41, -1.84, 12.0], [-4.58, -3.68, 12.0], [-4.58, -1.84, 14.14], [-6.41, -3.68, 14.93], [-4.57, -0.01, 16.47], [-6.45, -1.8, 17.26], [-6.36, 0.02, 19.76], [-4.5, -2.1, 19.22], [-4.58, -0.0, 6.96], [-6.41, 1.84, 7.29], [-4.58, 1.84, 8.98], [-6.41, -0.0, 9.89], [-6.41, 1.84, 12.0], [-4.58, 0.0, 12.0], [-4.58, 1.84, 14.14], [-6.41, 0.0, 14.93], [-8.24, -3.68, 16.48], [-6.37, 1.8, 17.27], [-10.03, -3.77, 19.18], [-4.52, 1.88, 19.52], [-8.25, -0.0, 6.96], [-2.75, -1.84, 7.29], [-0.92, -1.84, 8.98], [-2.75, -3.68, 9.89], [-2.75, -1.84, 12.0], [-8.24, 0.0, 12.0], [-0.92, -1.84, 14.14], [-2.75, -3.68, 14.93], [-0.89, 0.0, 16.48], [-2.74, -1.85, 17.15], [-2.94, -0.14, 19.44], [-1.01, -1.54, 19.26], [-0.92, -0.0, 6.96], [-6.41, -5.53, 7.29], [-4.58, -5.52, 8.98], [-2.75, -0.0, 9.89], [-6.41, -5.52, 12.0], [-0.92, 0.0, 12.0], [-4.58, -5.52, 14.14], [-2.75, 0.0, 14.93], [-4.61, -3.68, 16.48], [-6.41, -5.56, 17.31], [-6.48, -3.56, 19.22], [-4.47, -5.39, 19.76], [-8.25, -3.68, 6.96], [-2.75, -5.53, 7.29], [-8.24, -1.84, 8.98], [-10.08, -3.68, 9.89], [-10.07, -1.84, 12.0], [-8.24, -3.68, 12.0], [-8.24, -1.84, 14.14], [-10.07, -3.68, 14.93], [-8.24, 0.01, 16.46], [-2.74, -5.47, 17.27], [-2.59, -3.56, 19.45], [-8.32, -1.87, 19.49], [-5.46, -2.78, 31.44], [-6.37, -0.02, 31.44], [-7.29, -1.86, 29.96], [-6.37, -0.02, 28.48], [-5.46, -2.78, 28.48], [-4.54, -0.94, 26.99], [-5.46, -2.78, 25.51], [-6.37, -0.02, 25.51], [-7.29, -1.86, 24.03], [-6.37, -0.02, 22.55], [-5.46, -2.78, 22.55], [-4.54, -0.94, 21.06], [-9.12, -0.94, 31.44], [-2.71, -1.86, 31.44], [-3.62, -3.7, 29.96], [-2.71, -1.86, 28.48], [-9.12, -0.94, 28.48], [-8.2, 0.9, 26.99], [-9.12, -0.94, 25.51], [-2.71, -1.86, 25.51], [-3.62, -3.7, 24.03], [-2.71, -1.86, 22.55], [-9.12, -0.94, 22.55], [-8.2, 0.9, 21.06], [-3.62, 0.9, 31.44], [-8.2, -3.7, 31.44], [-5.46, 1.82, 29.96], [-8.2, -3.7, 28.48], [-3.62, 0.9, 28.48], [-6.37, -4.62, 26.99], [-3.62, 0.9, 25.51], [-8.2, -3.7, 25.51], [-5.46, 1.82, 24.03], [-8.2, -3.7, 22.55], [-3.62, 0.9, 22.55], [-6.37, -4.62, 21.06], [-7.29, 2.74, 31.44], [-4.54, -5.54, 31.44], [-1.79, -0.02, 29.96], [-4.54, -5.54, 28.48], [-7.29, 2.74, 28.48], [-10.04, -2.78, 26.99], [-7.29, 2.74, 25.51], [-4.54, -5.54, 25.51], [-1.79, -0.02, 24.03], [-4.54, -5.54, 22.55], [-7.29, 2.74, 22.55], [-10.04, -2.78, 21.06]], "relaxed_positions_A": [[-4.58, -3.68, 6.96], [-6.41, -1.84, 7.29], [-4.58, -1.84, 8.98], [-6.41, -3.68, 9.89], [-6.41, -1.84, 12.0], [-4.58, -3.68, 12.0], [-4.58, -1.84, 14.14], [-6.41, -3.68, 14.93], [-4.58, -0.01, 16.48], [-6.43, -1.89, 17.28], [-6.43, -0.1, 19.5], [-4.53, -1.99, 19.33], [-4.58, -0.0, 6.96], [-6.41, 1.84, 7.29], [-4.58, 1.84, 8.98], [-6.41, -0.0, 9.89], [-6.41, 1.84, 12.0], [-4.58, 0.0, 12.0], [-4.58, 1.84, 14.14], [-6.41, 0.0, 14.93], [-8.24, -3.73, 16.48], [-6.43, 1.8, 17.27], [-10.12, -3.82, 19.38], [-4.8, 1.7, 19.42], [-8.25, -0.0, 6.96], [-2.75, -1.84, 7.29], [-0.92, -1.84, 8.98], [-2.75, -3.68, 9.89], [-2.75, -1.84, 12.0], [-8.24, 0.0, 12.0], [-0.92, -1.84, 14.14], [-2.75, -3.68, 14.93], [-0.93, -0.02, 16.47], [-2.76, -1.86, 17.17], [-2.69, -0.24, 19.41], [-0.97, -1.84, 19.38], [-0.92, -0.0, 6.96], [-6.41, -5.53, 7.29], [-4.58, -5.52, 8.98], [-2.75, -0.0, 9.89], [-6.41, -5.52, 12.0], [-0.92, 0.0, 12.0], [-4.58, -5.52, 14.14], [-2.75, 0.0, 14.93], [-4.6, -3.72, 16.47], [-6.41, -5.56, 17.36], [-6.4, -3.52, 19.53], [-4.41, -5.59, 19.59], [-8.25, -3.68, 6.96], [-2.75, -5.53, 7.29], [-8.24, -1.84, 8.98], [-10.08, -3.68, 9.89], [-10.07, -1.84, 12.0], [-8.24, -3.68, 12.0], [-8.24, -1.84, 14.14], [-10.07, -3.68, 14.93], [-8.25, -0.04, 16.48], [-2.76, -5.57, 17.27], [-2.86, -3.72, 19.35], [-8.23, -1.93, 19.43], [-5.34, -2.53, 31.38], [-6.25, 0.23, 31.38], [-7.17, -1.61, 29.9], [-6.25, 0.23, 28.42], [-5.34, -2.53, 28.42], [-4.42, -0.69, 26.94], [-5.33, -2.53, 25.48], [-6.25, 0.25, 25.44], [-7.11, -1.62, 23.99], [-6.46, 0.37, 22.35], [-5.26, -2.3, 22.46], [-4.49, -0.31, 20.83], [-9.0, -0.69, 31.38], [-2.59, -1.61, 31.38], [-3.5, -3.45, 29.9], [-2.59, -1.61, 28.42], [-9.0, -0.69, 28.42], [-8.08, 1.15, 26.94], [-9.01, -0.69, 25.53], [-2.58, -1.61, 25.42], [-3.57, -3.39, 23.95], [-2.36, -1.68, 21.96], [-9.06, -0.8, 22.81], [-8.38, 0.02, 20.64], [-3.5, 1.15, 31.38], [-8.08, -3.45, 31.38], [-5.34, 2.07, 29.9], [-8.08, -3.45, 28.42], [-3.5, 1.15, 28.42], [-6.25, -4.37, 26.94], [-3.5, 1.14, 25.5], [-8.07, -3.45, 25.44], [-5.35, 2.11, 23.97], [-7.77, -3.52, 21.85], [-3.54, 1.11, 22.67], [-6.49, -5.55, 20.36], [-7.17, 2.99, 31.38], [-4.42, -5.29, 31.38], [-1.67, 0.23, 29.9], [-4.42, -5.29, 28.42], [-7.17, 2.99, 28.42], [-9.92, -2.53, 26.94], [-7.16, 3.0, 25.46], [-4.44, -5.28, 25.43], [-1.65, 0.21, 23.95], [-4.63, -5.15, 22.31], [-7.07, 3.14, 22.53], [-9.9, -2.3, 21.01]], "largest_force_eV_per_A": 0.066}, "notes_on_the_results": {"warnings": ["The joined cell has rearranged, moving an atom of Ni in NiMnSb by 1.4 Å, and another search could end elsewhere."]}, "run_times": ["structure search with the learned potential PET-MAD and D3 (108 atoms): 227 s on 16 vCPUs (AMD EPYC).", "r²SCAN+rVV10 relaxation of a slab in our DFT code, 8 runs (48 to 108 atoms): 28 to 1,793 s each on 16 vCPUs (AMD EPYC, Intel Xeon).", "r²SCAN+rVV10 single point of a slab in our DFT code, 7 runs (48 to 108 atoms): 15 to 690 s each on 16 vCPUs (AMD EPYC)."]}